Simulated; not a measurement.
{"formula": "SmCoGa4", "space_group": "Cmcm", "property": "relaxed structure and formation energy", "method": {"name": "r²SCAN", "program": "our DFT code", "known_error": "On compounds of trivalent lanthanides with 4f in the core in our tests, it missed measured volumes by 1.5% and five formation enthalpies by 0.1 eV per atom on average. Its competing phases and elements may have used one too. Put on one zero, their energies agreed within 0.13 meV per atom in nine of ten, but about one magnetic run in fifty ended in another state."}, "notes": ["A learned potential took the relaxation's first steps, and DFT finished it. No distortion of lower symmetry was looked for, except any that an order of spins or orbitals brings, so the crystal may be unstable against one.", "The hull is built from a list of measured and predicted phases of these elements, in the same method. Most of those were relaxed by a learned potential and then loosely by DFT, which in a few left the potential's cell as it was.", "The states at the Fermi level are averaged over about 0.1 eV.", "A label such as Ga1 counts that element's sites, in the structure's order.", "Our list of phases has no other structure of this formula, so none was compared.", "Sm is calculated as trivalent, with its 4f electrons held in the core, so their moment and levels are left out. Its PAW file is pslibrary's, regenerated with an added f projector that was set by agreement with VASP.", "Holding 4f in the core leaves false steps in formation energy from one lanthanide to the next. The energy above the hull mostly cancels these steps. r²SCAN puts the magnetic metals Cr, Fe and Co too low in energy beside many of their compounds, so one that has been made can seem unstable, most of all where that element is among its competing phases. In our tests, the formation energies of CoSb, Co₂P, Zr₂Co, HfCo₂, FeGe, FeSi and Cr₃Si lay about 0.1 to 0.2 eV per atom above measured ones, but those of Pt's alloys with Cr or Fe (CrPt₃, FePt, FePt₃ and Fe₃Pt) lay about as far below. A frozen 4f shell overstates the lanthanides' contraction. In our r²SCAN tests against measured cells, insulators' volumes were typically 2% too large with Pr or Nd and 1 to 2% too small with Dy to Tm, against 0.5% too large with Y, La or Lu."], "structure": {"cell": {"a": 4.093, "b": 15.63, "c": 6.424}, "sites": [["Sm", "4c", 0, 0.3837, 0.25], ["Co", "4c", 0, 0.7229, 0.25], ["Ga", "4a", 0, 0, 0], ["Ga", "4c", 0, 0.5761, 0.25], ["Ga", "8f", 0, 0.1905, 0.052]], "relaxed_in": "r²SCAN", "before_relaxation": {"source": "a measured one from the Crystallography Open Database", "space_group": "Cmcm", "cell": {"a": 4.125, "b": 15.608, "c": 6.456}, "sites": [["Sm", "4c", 0, 0.3834, 0.25], ["Co", "4c", 0, 0.7242, 0.25], ["Ga", "4a", 0, 0, 0], ["Ga", "4c", 0, 0.5763, 0.25], ["Ga", "8f", 0, 0.1884, 0.0512]]}}, "values": {"formation_energy_eV_per_atom": -0.495, "energy_above_hull_meV_per_atom": 12, "band_gap_eV": 0.0, "states_at_fermi_level_per_eV_per_atom": 0.32, "unenhanced_sommerfeld_coefficient_mJ_per_K2_per_mol_of_atoms": 0.76, "density_g_per_cm3": 7.89, "volume_Å3_per_atom": 17.12, "magnetic_order_without_4f_moments": "none", "dimensions_of_bonding": 3, "is_polar": false, "nearest_neighbours_Å": {"Co–Ga": 2.3, "Ga–Ga": 2.54, "Sm–Ga": 3.01}, "neighbours": {"Sm": "13 Ga at 3.01 to 3.28 Å and 2 Co at 3.24 Å", "Co": "7 Ga (1 at 2.30, 2 at 2.37 and 4 at 2.46 Å) and 2 Sm at 3.24 Å", "Ga1": "8 Ga (4 at 2.86, 2 at 3.00 and 2 at 3.21 Å) and 4 Sm at 3.17 Å [cuboctahedron]", "Ga2": "1 Co at 2.30 Å, 8 Ga (4 at 2.86 and 4 at 3.00 Å) and 3 Sm (1 at 3.01 and 2 at 3.27 Å) [distorted cuboctahedron]", "Ga3": "3 Co (1 at 2.37 and 2 at 2.46 Å), 6 Ga (1 at 2.54, 2 at 2.85 and 3 at 3.00 Å) and 3 Sm (2 at 3.05 and 1 at 3.28 Å)"}, "shortest_distances_of_other_pairs_Å": {"Co–Co": 3.9}, "lowest_mixture_of_other_formulas": [{"formula": "CoGa2", "space_group": "P4/mmm", "share_of_atoms": 0.5, "formation_energy_eV_per_atom": -0.204, "structure_is_by_analogy": true}, {"formula": "SmGa2", "space_group": "P6/mmm", "share_of_atoms": 0.5, "formation_energy_eV_per_atom": -0.811, "structure_is_from": "the Materials Project"}], "energy_above_that_mixture_meV_per_atom": 12}, "measured": ["Measured at an unlisted temperature: a = 4.125 Å, b = 15.608 Å and c = 6.456 Å (Jia et al., Inorganic Chemistry, 2007; COD 4308095). The relaxed volume is 1.1% smaller. In the measured cell, the relaxed fractional coordinates put every atom within 0.04 Å of its measured place.", "Measured: volume 17.32 Å³/atom (293 K, diffraction)."], "notes_on_the_results": {"notes": ["The formation energy is relative to rhombohedral Sm, ferromagnetic fcc Co (lower in r²SCAN than its usual form) and α-Ga.", "The relaxed crystal is itself among the listed phases, one from the Materials Project, and the Materials Project or the COD lists a sample in its space group.", "No lower state came from starting with parallel or opposed spins."]}, "run_times": {"relaxation_and_ground_state": ["The learned potential PET-OMat, first guess at the structure, which DFT may not use (12 atoms): 11 s on 4 vCPUs (Intel Xeon).", "Our DFT code, r²SCAN single point, 8 runs (12 atoms): from 15 s (200 k-points, light settings) to 66 s (162 k-points, spin-polarised, light settings) on 4 vCPUs (AMD EPYC), summing to 3.7 min.", "Our DFT code, r²SCAN single point, 5 runs: from 12 s (12 atoms, 480 k-points) to 43 s (24 atoms, 96 k-points, spin-polarised, light settings) on 16 vCPUs (AMD EPYC), summing to 2.2 min.", "Our DFT code, r²SCAN relaxation, 2 runs (12 atoms): 14 s (200 k-points, 6 steps) and 18 s (480 k-points, 4 steps) on 16 vCPUs (AMD EPYC).", "Our DFT code, r²SCAN single point with band energies (12 atoms, 240 k-points, bands at 217 k-points): 13 s on 16 vCPUs (AMD EPYC).", "Together these used 63 vCPU-minutes."]}}